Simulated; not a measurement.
{"material": "amorphous Ge₂₇As₂₀Te₅₃", "family": "selector and phase-change alloys", "design": {"base": "Te", "second": "Ge", "second_percent": 27, "third": "As", "third_percent": 20, "fourth": null, "fourth_percent": 0}, "nominal_atomic_percent": {"As": 20.0, "Ge": 27.0, "Te": 53.0}, "method": "One cell of this glass, which learned potentials quenched from the melt and DFT then relaxed. One cell's values scatter about the glass's. The melts were cooled under a load, which was chosen to bring six trial glasses near their measured densities. So fast a quench leaves more disorder than a real glass has, and the composition may really crystallise or unmix. VASP then calculated the cells in r²SCAN+rVV10 at one k-point, without spin. A cell counts as relaxed if no force is over 0.15 eV/Å. A learned potential proposes how the ions follow a strain or a field, and directions in which it slides are pinned. That can leave one cell's modulus a fifth too high. The moduli are Voigt's averages, an upper bound. Neighbours are counted within 0.4 Å of the sum of their covalent radii but not across four-membered rings, and their means are over the atoms. The mean bond length averages each kind of bond's median. The formation energy is from the elements' crystals and molecules, whose runs had their own cutoff and k-meshes, with no correction. The electrons' responses are plain r²SCAN's. The spectrum is of independent electrons on a finer mesh, with the empty bands raised by HSE06's shift. Tauc's line is fitted where α is 100,000 to 400,000 per cm. The index is at 1550 nm, from that spectrum alone. The index leaves out the defects' absorption, below the Tauc gap or under 0.25 eV in r²SCAN. A nearly gapless cell's index can be a fifth from the others'.", "check_against_measurements": {"summary": "Against measurements on chalcogenide films and glasses, this method's mean error, and its root-mean-square error in a change, were: density 3% low and 4% (32 cases, and 1 with no value); Young's modulus 14% low and 20% (32 cases); index 7% high and 11% (18 cases); dielectric constant κ 4% high and 24% (8 cases, and 2 with no value); Tauc gap 22% low and 29% (27 cases). Over amorphous materials of all sorts, they were 1% high and 2% for 50 bond lengths, and 1% high and 13% for 53 coordination numbers. Between like materials the Tauc gap did no better than predicting no change. There were too few cases to judge dielectric constant κ. No formation energy or thermal conductivity was compared.", "properties": {"density": {"bar": "met", "least_change_taken_as_resolved": "10%"}, "Young's modulus": {"bar": "missed, with an error in a change of 20%, against a bar of 13% and 44% for predicting no change", "least_change_taken_as_resolved": "22%"}, "refractive index": {"bar": "missed, with an error in a change of 11%, against a bar of 3.5% and 22% for predicting no change", "least_change_taken_as_resolved": "13%"}, "mean bond length": {"bar": "missed, with an error in a change of 2.7% among films, against a bar of 2% and 22% for predicting no change", "least_change_taken_as_resolved": "4%"}, "mean coordination number": {"bar": "missed, with an error in a change of 13% (15% among films), against a bar of 10% and 69% for predicting no change", "least_change_taken_as_resolved": "17%"}}, "failed": {"Tauc gap, between like materials": "an error in a change of 29%, against a bar of 9% and 24% for predicting no change"}}, "atoms_in_the_cell": {"As": 20, "Ge": 27, "Te": 53}, "density_g_per_cm3": 5.271, "youngs_modulus_gpa": 21.233, "mean_coordination": 2.76, "mean_bond_length_angstrom": 2.611, "formation_energy_ev_per_atom": 0.065, "static_dielectric_constant": 17.381, "refractive_index": 4.139, "tauc_gap_ev": 0.598, "bulk_modulus_gpa": 16.953, "shear_modulus_gpa": 8.222, "electronic_dielectric_constant": 13.292, "hse06_gap_between_levels_at_gamma_ev": 0.786, "failures": [], "structure_from_the_learned_potential": {"cubic_cell_side_angstrom": 14.777, "positions_angstrom": {"As": [[1.628, 8.633, 1.016], [1.149, 3.249, 10.848], [10.696, 8.74, 9.577], [4.282, 0.349, 14.698], [5.839, 3.819, 13.434], [3.858, 5.261, 13.164], [13.37, 0.167, 4.153], [6.916, 8.651, 4.177], [10.49, 4.599, 9.0], [1.773, 12.286, 0.18], [12.138, 12.676, 4.064], [0.518, 10.731, 1.687], [6.74, 3.802, 4.119], [4.384, 0.772, 12.245], [3.741, 9.874, 9.721], [5.611, 9.421, 2.211], [9.27, 7.774, 11.389], [10.117, 13.772, 3.066], [5.157, 7.839, 10.021], [13.393, 6.467, 11.1]], "Ge": [[7.644, 5.322, 14.233], [4.557, 7.132, 14.595], [0.242, 14.287, 5.871], [13.108, 14.622, 14.51], [8.416, 11.942, 2.887], [3.09, 0.65, 8.514], [12.017, 6.631, 1.866], [5.636, 2.342, 0.612], [9.448, 12.354, 11.076], [7.305, 1.449, 3.58], [6.788, 5.103, 7.75], [0.033, 7.395, 14.311], [14.255, 5.665, 8.917], [1.708, 13.714, 9.835], [3.163, 6.139, 6.242], [1.927, 8.92, 8.27], [14.585, 4.907, 14.603], [6.072, 12.772, 2.45], [13.333, 3.919, 1.834], [7.759, 0.995, 9.57], [13.601, 5.457, 5.064], [8.747, 8.121, 2.627], [13.822, 11.699, 7.34], [13.645, 10.79, 14.68], [6.033, 12.848, 9.877], [7.392, 8.954, 10.333], [8.974, 5.398, 10.754]], "Te": [[0.879, 7.6, 11.858], [0.464, 11.615, 12.761], [1.013, 0.76, 11.749], [4.594, 7.009, 2.455], [2.1, 6.286, 8.83], [8.998, 0.227, 5.103], [3.296, 9.285, 13.846], [2.453, 0.857, 5.956], [0.64, 14.56, 0.906], [5.534, 7.405, 7.437], [0.679, 2.709, 3.064], [9.204, 5.578, 6.946], [8.633, 5.577, 1.862], [11.432, 11.472, 6.321], [12.398, 8.449, 14.419], [5.432, 3.363, 6.349], [6.89, 7.722, 13.623], [7.303, 11.032, 11.948], [11.564, 10.852, 10.936], [9.969, 14.367, 12.646], [7.999, 10.81, 5.15], [0.852, 3.914, 5.563], [11.867, 1.829, 0.861], [14.453, 6.864, 3.051], [3.781, 13.064, 11.616], [14.495, 10.027, 9.243], [13.354, 4.156, 12.395], [11.739, 12.474, 0.36], [8.132, 1.799, 1.134], [12.32, 1.721, 5.987], [8.966, 10.221, 0.999], [12.754, 0.127, 11.894], [10.979, 8.011, 3.903], [6.027, 13.18, 14.676], [12.944, 6.949, 7.081], [7.098, 0.531, 12.099], [2.174, 8.63, 5.709], [9.738, 4.39, 13.018], [8.803, 13.385, 8.763], [6.633, 4.331, 10.226], [4.135, 11.235, 3.336], [5.123, 0.051, 3.647], [10.155, 2.053, 9.095], [0.882, 11.804, 5.521], [2.232, 3.867, 14.669], [5.648, 0.114, 8.025], [14.233, 3.056, 8.829], [3.422, 3.091, 9.358], [4.535, 3.593, 2.663], [11.569, 3.87, 4.397], [13.809, 14.233, 8.212], [4.99, 11.264, 7.934], [8.657, 9.669, 8.199]]}}, "structure_relaxed_by_dft": {"cubic_cell_side_angstrom": 14.768, "positions_angstrom": {"As": [[1.732, 8.748, 0.899], [1.151, 3.156, 10.889], [10.869, 8.706, 9.749], [4.36, 0.229, 0.023], [5.871, 3.723, 13.6], [3.888, 5.121, 13.017], [13.228, 0.255, 4.142], [6.962, 8.359, 4.124], [10.458, 4.659, 8.892], [1.868, 12.399, 0.135], [12.123, 12.634, 4.114], [0.599, 10.818, 1.611], [6.51, 3.529, 4.383], [4.337, 0.796, 12.354], [3.753, 9.966, 9.691], [5.686, 9.07, 2.105], [9.332, 7.814, 11.531], [10.044, 13.696, 3.216], [5.198, 7.914, 9.957], [13.533, 6.538, 11.015]], "Ge": [[7.689, 5.262, 14.282], [4.537, 7.091, 14.343], [0.144, 14.409, 5.852], [13.091, 14.7, 14.596], [8.44, 11.795, 2.913], [3.134, 0.583, 8.431], [12.142, 6.71, 1.689], [5.598, 2.271, 0.821], [9.433, 12.325, 11.223], [7.051, 1.127, 4.003], [6.641, 5.258, 7.785], [0.136, 7.52, 14.185], [14.397, 5.714, 8.841], [1.707, 13.62, 9.674], [2.977, 6.217, 5.863], [2.018, 8.917, 8.184], [14.626, 5.063, 14.606], [6.118, 12.581, 2.413], [13.303, 4.093, 1.835], [7.762, 1.017, 9.475], [13.572, 5.689, 5.034], [8.845, 7.978, 2.597], [13.83, 11.669, 7.337], [13.687, 10.914, 14.614], [6.065, 12.935, 9.745], [7.48, 8.927, 10.342], [9.008, 5.495, 10.737]], "Te": [[1.062, 7.623, 11.751], [0.519, 11.788, 12.705], [0.822, 0.629, 11.577], [4.483, 6.752, 2.185], [2.267, 6.233, 8.597], [8.811, 14.535, 5.383], [3.369, 9.387, 13.706], [2.357, 1.037, 5.927], [0.723, 14.686, 0.894], [5.592, 7.661, 7.396], [0.579, 2.757, 3.081], [9.01, 5.054, 6.743], [8.751, 5.423, 1.907], [11.4, 11.439, 6.386], [12.501, 8.605, 14.215], [4.974, 3.642, 6.531], [6.976, 7.665, 13.635], [7.155, 11.057, 11.867], [11.653, 10.981, 10.91], [9.891, 14.298, 12.866], [7.838, 10.593, 5.124], [0.813, 4.108, 5.553], [11.856, 2.008, 0.827], [14.549, 6.977, 2.97], [3.769, 13.113, 11.574], [14.598, 10.025, 9.25], [13.388, 4.27, 12.4], [11.774, 12.512, 0.57], [8.022, 1.643, 1.587], [12.113, 1.841, 5.927], [9.056, 10.115, 1.009], [12.507, 0.127, 11.966], [11.127, 8.0, 3.797], [6.222, 13.172, 14.657], [12.999, 7.105, 7.137], [7.004, 0.716, 11.995], [1.913, 8.766, 5.611], [9.728, 4.317, 12.954], [8.873, 13.38, 8.879], [6.594, 4.61, 10.285], [4.152, 10.926, 3.097], [4.949, 14.362, 3.847], [10.213, 2.095, 9.274], [0.908, 11.957, 5.504], [2.264, 4.018, 14.752], [5.735, 0.186, 7.756], [14.261, 3.087, 8.821], [3.495, 2.887, 9.594], [4.358, 3.283, 2.929], [11.509, 4.093, 4.449], [13.763, 14.212, 8.21], [4.879, 11.406, 7.85], [8.864, 9.344, 8.183]]}}, "run_times": ["melt and quench on a learned NEP in LAMMPS, and an anneal on PET-MAD-S 1.6, 6 runs (100 atoms): 1,000 to 1,031 s each on 4 vCPUs (AMD EPYC).", "r²SCAN+rVV10 relaxation in VASP, 6 runs (100 atoms): 686 to 1,293 s each on 16 vCPUs (AMD EPYC, Intel Xeon).", "r²SCAN response to a field in VASP, 4 runs (100 atoms): 1,810 to 5,411 s each on 16 vCPUs (AMD EPYC, Intel Xeon).", "r²SCAN+rVV10 force constants in VASP, 4 runs (100 atoms): 479 to 985 s each on 16 vCPUs (AMD EPYC, Intel Xeon).", "r²SCAN+rVV10 elastic constants in VASP, 6 runs (100 atoms): 703 to 1,953 s each on 16 vCPUs (AMD EPYC, Intel Xeon).", "HSE06 levels in VASP, 4 runs (100 atoms): 159 to 347 s each on 16 vCPUs (AMD EPYC, Intel Xeon).", "r²SCAN optical spectrum in VASP, 4 runs (100 atoms): 376 to 577 s each on 16 vCPUs (AMD EPYC, Intel Xeon)."]}